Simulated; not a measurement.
{"formula": "RbFe(SeO3)(SeO4)", "space_group": "R-3m", "property": "phonon spectrum", "method": {"name": "harmonic phonons by finite displacements in r²SCAN+U", "program": "Our DFT code for the forces and phonopy 4.13 for the interpolation, with our own scripts for the force constants and sums", "known_error": "In our tests of r²SCAN, 11 of 136 crystals with a measured structure had an imaginary mode, and in 7 crystals whose lowest mode was at 20i to 73i cm⁻¹, VASP's lay within 9 cm⁻¹ of it."}, "notes": ["The force constants are from frozen waves at 6 distinct wavevectors, on a superlattice that is at least 10 Å across.", "Its magnetic state has less symmetry than its space group, as has any distortion that comes with it, which can split modes, and where it makes two kinds of one named point, the softer is listed.", "The LO–TO splitting is from Born charges and ε∞ found by perturbation theory in our DFT code with PBEsol+U, on the crystal as relaxed in PBEsol+U, with a U of 3.5 eV on Fe, so the longitudinal modes and the highest frequency are less sure than the rest.", "The zone's boundary is listed only where a wave doubles the cell.", "The dispersion's lines are in the reciprocal axes of the conventional cell, and run from Γ up to the wave that doubles the primitive cell. A point with * is interpolated, which is least sure for the lowest branches, and can make a real mode imaginary. At ζ = 0 the longitudinal modes have their shift for that direction. The moments make some equivalent directions unlike. Each line is only one of those, and its indices don't say which.", "A negative frequency is an imaginary one.", "Wavevectors q are in the reciprocal axes of the conventional cell.", "The remaining notes are on the crystal's structure and ground state.", "In our tests on oxides, the gap in r²SCAN with a U missed measured ones by 0.5 eV on average, and was about as often too wide as too narrow.", "r²SCAN+U can choose the wrong magnetic order, or give one to a crystal that really has none."], "caution": "Some of these results are doubtful; see the notes after them.", "structure": {"cell": {"a": 5.447, "c": 40.867}, "sites": [["Rb", "3a", 0, 0, 0], ["Rb", "3b", 0, 0, 0.5], ["Fe", "6c", 0, 0, 0.0981], ["Se", "6c", 0, 0, 0.2289], ["Se", "6c", 0, 0, 0.385], ["O", "6c", 0, 0, 0.3455], ["O", "18h", 0.1594, 0.8406, 0.791], ["O", "18h", 0.1646, 0.8354, 0.6012]], "relaxed_in": "r²SCAN+U (U = 2.5 eV on Fe)", "starting_structure": "a measured one from the Crystallography Open Database"}, "values": {"has_imaginary_modes": true, "most_imaginary_frequency_cm-1": -81, "most_imaginary_at": "q = (0, 0, 3/2)", "highest_frequency_cm-1": 974, "optical_frequencies_at_gamma_cm-1": [-81, -81, 34, 34, 41, 42, 45, 58, 59, 59, 60, 71, 71, 76, 97, 125, 126, 140, 140, 146, 146, 165, 167, 213, 214, 215, 216, 243, 249, 272, 273, 273, 274, 318, 319, 320, 321, 376, 388, 388, 391, 391, 395, 449, 450, 453, 454, 570, 595, 674, 674, 678, 678, 816, 816, 817, 817, 834, 834, 888, 893, 949, 972], "frequencies_at_zone_boundary_cm-1": {"q = (0, 0, 3/2)": [-81, -81, 15, 15, 26, 26, 26, 32, 48, 50, 51, 52, 63, 63, 71, 72, 89, 104, 125, 125, 140, 140, 146, 147, 166, 166, 213, 214, 215, 216, 249, 250, 272, 273, 273, 274, 319, 319, 320, 320, 388, 388, 390, 391, 395, 395, 449, 450, 453, 454, 595, 596, 674, 674, 678, 678, 816, 816, 817, 817, 834, 834, 893, 893, 972, 974], "q = (1/2, 0, 1/2)": [-46, -44, 53, 54, 56, 59, 61, 70, 71, 73, 80, 86, 106, 110, 110, 114, 124, 124, 127, 139, 147, 149, 170, 170, 195, 195, 197, 199, 218, 219, 253, 254, 257, 258, 301, 304, 304, 307, 319, 323, 375, 376, 389, 391, 407, 416, 446, 449, 463, 470, 556, 560, 676, 680, 758, 758, 819, 819, 819, 821, 866, 868, 909, 916, 938, 946], "q = (0, 1/2, 1)": [-45, -45, 50, 53, 58, 61, 66, 66, 70, 71, 79, 87, 106, 109, 110, 114, 123, 126, 127, 139, 147, 150, 170, 170, 195, 195, 197, 199, 218, 219, 253, 254, 256, 258, 303, 304, 304, 305, 320, 322, 375, 377, 388, 391, 407, 416, 446, 449, 463, 470, 556, 560, 676, 680, 758, 758, 819, 819, 820, 820, 866, 868, 911, 914, 938, 946]}, "dispersion_cm-1": {"(ζ, 0, 0)": {"ζ = 0": [-81, -81, 0, 0, 0, 34, 34, 42, 45, 47, 58, 59, 59, 60, 71, 74, 76, 97, 125, 137, 140, 140, 146, 147, 165, 167, 214, 215, 216, 219, 243, 249, 273, 273, 274, 307, 319, 320, 321, 342, 376, 388, 391, 391, 395, 396, 450, 453, 454, 459, 570, 595, 674, 678, 678, 720, 816, 816, 817, 834, 834, 888, 890, 893, 949, 972], "ζ = 3/4*": [-55, -54, 28, 42, 47, 49, 58, 60, 64, 67, 71, 83, 86, 87, 90, 97, 107, 111, 121, 135, 148, 150, 152, 157, 167, 172, 216, 218, 218, 220, 236, 239, 267, 268, 307, 310, 314, 314, 319, 323, 374, 381, 387, 390, 399, 413, 448, 452, 462, 467, 558, 576, 675, 680, 722, 747, 818, 818, 828, 828, 854, 875, 895, 901, 949, 958], "ζ = 1*": [-81, -81, 12, 12, 20, 28, 29, 38, 46, 47, 53, 54, 62, 63, 71, 72, 88, 105, 125, 125, 140, 140, 146, 147, 165, 167, 213, 214, 215, 216, 249, 250, 272, 273, 273, 274, 319, 319, 320, 321, 388, 388, 390, 391, 394, 395, 449, 450, 453, 454, 594, 595, 674, 674, 678, 678, 816, 816, 817, 817, 834, 834, 893, 893, 972, 973], "ζ = 3/2": [-43, -43, 50, 53, 58, 61, 66, 66, 70, 71, 80, 87, 106, 109, 110, 114, 122, 126, 127, 139, 147, 150, 170, 170, 195, 195, 196, 198, 220, 221, 253, 254, 257, 259, 303, 304, 305, 305, 319, 321, 375, 376, 389, 391, 407, 416, 446, 450, 462, 470, 556, 560, 677, 680, 758, 758, 820, 820, 820, 820, 866, 868, 911, 914, 938, 946]}, "(ζ, ζ, 0)": {"ζ = 0": [-81, -81, 0, 0, 0, 34, 34, 41, 45, 47, 58, 59, 59, 60, 71, 75, 76, 97, 125, 137, 140, 140, 146, 147, 165, 167, 213, 215, 216, 220, 243, 249, 272, 273, 274, 308, 319, 320, 321, 342, 376, 388, 391, 391, 395, 396, 449, 453, 454, 460, 570, 595, 674, 678, 678, 721, 816, 816, 817, 834, 834, 888, 890, 893, 949, 972], "ζ = 1/3*": [42, 54, 57, 62, 64, 64, 75, 75, 77, 85, 103, 103, 112, 114, 115, 115, 121, 122, 135, 135, 140, 140, 158, 158, 189, 191, 191, 200, 239, 239, 248, 249, 264, 265, 291, 296, 306, 306, 307, 310, 371, 372, 393, 406, 410, 410, 447, 456, 464, 464, 556, 556, 680, 687, 761, 761, 806, 806, 832, 832, 866, 866, 911, 915, 939, 939], "ζ = 1/2": [-43, -43, 50, 53, 58, 61, 66, 66, 70, 71, 80, 87, 106, 109, 110, 114, 122, 126, 127, 139, 147, 150, 170, 170, 195, 195, 196, 198, 220, 221, 253, 254, 257, 259, 303, 304, 305, 305, 319, 321, 375, 376, 389, 391, 407, 416, 446, 450, 462, 470, 556, 560, 677, 680, 758, 758, 820, 820, 820, 820, 866, 868, 911, 914, 938, 946]}, "(0, 0, ζ)": {"ζ = 0": [-81, -81, 0, 0, 0, 34, 34, 41, 42, 45, 58, 59, 59, 60, 71, 71, 86, 107, 125, 126, 140, 140, 146, 147, 165, 167, 213, 214, 215, 216, 249, 250, 272, 273, 273, 274, 318, 319, 320, 321, 388, 388, 391, 391, 392, 395, 449, 450, 453, 454, 593, 595, 674, 674, 678, 678, 816, 816, 817, 817, 834, 834, 892, 893, 972, 972], "ζ = 3/4*": [-81, -81, 10, 10, 15, 30, 31, 41, 44, 46, 55, 56, 62, 62, 71, 71, 87, 106, 125, 125, 140, 140, 146, 147, 165, 167, 213, 214, 215, 216, 249, 250, 272, 273, 273, 274, 319, 320, 320, 321, 388, 388, 391, 391, 393, 395, 449, 450, 453, 454, 594, 595, 674, 674, 678, 678, 816, 816, 817, 817, 834, 834, 893, 893, 972, 973], "ζ = 5/4*": [-81, -81, 15, 15, 24, 27, 27, 34, 47, 49, 52, 53, 63, 63, 71, 72, 89, 105, 125, 125, 140, 140, 146, 147, 166, 166, 213, 214, 215, 216, 249, 250, 272, 273, 273, 274, 319, 319, 320, 320, 388, 388, 390, 391, 394, 395, 449, 450, 453, 454, 595, 596, 674, 674, 678, 678, 816, 816, 817, 817, 834, 834, 893, 893, 972, 973], "ζ = 3/2": [-81, -81, 15, 15, 26, 26, 26, 32, 48, 50, 51, 52, 63, 63, 71, 72, 89, 104, 125, 125, 140, 140, 146, 147, 166, 166, 213, 214, 215, 216, 249, 250, 272, 273, 273, 274, 319, 319, 320, 320, 388, 388, 390, 391, 395, 395, 449, 450, 453, 454, 595, 596, 674, 674, 678, 678, 816, 816, 817, 817, 834, 834, 893, 893, 972, 974]}}, "density_of_states": {"bin_width_cm-1": 50, "percent_of_modes": [4, 15, 12, 7, 8, 4, 8, 6, 4, 4, 0, 3, 0, 3, 1, 2, 6, 4, 4, 1], "percent_imaginary": 2.1}, "mean_frequency_cm-1": null, "zero_point_energy_meV_per_atom": null, "vibrational_entropy_J_per_K_mol_atoms": null, "isochoric_heat_capacity_J_per_K_mol_atoms": null}, "ground_state": {"method": "r²SCAN+U", "program": "our DFT code", "energy_above_hull_meV_per_atom": 0, "magnetic_order": "antiferromagnetic"}, "notes_on_the_results": {"notes": ["There are imaginary modes at 6 of the 6 wavevectors that were calculated. The lowest calculated mode is 81i cm⁻¹ at q = (0, 0, 3/2). It has 100% of its kinetic energy on O, and moves the atoms mostly perpendicular to c. O moves furthest. So the crystal would distort at 0 K, unless zero-point motion prevents it. Heat can make such a structure stable, which harmonic phonons can't show.", "The optical frequencies at Γ are without the shift of the longitudinal modes, which takes none above the highest.", "The sums over the modes don't count as values, since they need every mode to be real. With every imaginary mode, which is 2.1% of all, taken as a real one of the same size, the sums over the zone give a mean frequency of 351 cm⁻¹, a zero-point energy of 65.3 meV per atom, and at 298 K an entropy of 25.2 and a heat capacity of 19.0 J/(K·mol of atoms). The lowest gap in the spectrum runs from 342 to 371 cm⁻¹.", "The forces are those of its calculated antiferromagnetic order at 0 K.", "The remaining notes are on the crystal's structure and ground state.", "A non-collinear magnetic order, of which none was calculated, is likely to be lower."]}, "run_times": {"this_property": ["Our DFT code, r²SCAN+U single point, 176 runs (spin-polarised): from 33 s (44 atoms, 32 k-points) to 2.6 min (88 atoms, 16 k-points) on 16 vCPUs, summing to 3.8 h.", "Our DFT code, PBEsol+U single point, 2 runs (44 atoms, spin-polarised): 12 s (15 k-points) and 15 s (60 k-points) on 16 vCPUs (AMD EPYC).", "Our DFT code, PBEsol+U relaxation (44 atoms, 15 k-points, spin-polarised, 7 steps): 24 s on 16 vCPUs (AMD EPYC).", "Our DFT code, PBEsol+U single point with band energies, 2 runs (44 atoms, 60 k-points, spin-polarised): 24 s (bands at 10 k-points) and 46 s (bands at 43 k-points) on 16 vCPUs (AMD EPYC).", "Our DFT code, PBEsol+U DFPT permittivity and Born charges with their ground state (44 atoms, 25 k-points, further k-points of its own for the field's response, spin-polarised): 2.0 min on 16 vCPUs (AMD EPYC).", "phonopy, phonon spectrum and thermal properties from given force constants (22 atoms): 9 s on 4 vCPUs (AMD EPYC).", "phonopy, phonon density of states from given force constants (22 atoms): 5 s on 4 vCPUs (AMD EPYC).", "phonopy, phonon dispersion from given force constants (22 atoms): 1 s on 4 vCPUs (AMD EPYC).", "Together these used 62 vCPU-hours."]}}